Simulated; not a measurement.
{"formula": "Cu4Zn8In", "space_group": "I4/mmm", "property": "plasma frequency and Fermi velocity", "method": {"name": "r²SCAN", "program": "The DFT code and BoltzTraP2 26.3.1", "known_error": "In our tests on 28 metals, its plasma frequencies missed the measured ones by 13% in the median and were mostly too high, most of all in the magnets Fe and FeSn, at 1.7 and 2.6 times the measured."}, "notes": ["BoltzTraP2 interpolated the bands from 714 irreducible k-points. The sums over the Fermi surface are at 300 K, without spin–orbit coupling. The plasma frequency is Drude's, unscreened. All electrons are taken to have one mean free path λ, which isn't calculated. Correlations that make electrons heavier are left out."], "structure": {"cell": {"a": 8.555, "c": 5.019}, "sites": [["Cu", "8f", 0.25, 0.25, 0.25], ["Zn", "8i", 0.3463, 0, 0], ["Zn", "8j", 0.2761, 0.5, 0], ["In", "2a", 0, 0, 0]], "relaxed_in": "r²SCAN", "starting_structure": "a calculated one from the Alexandria database"}, "values": {"plasma_frequency_eV": 6.09, "rms_fermi_velocity_1e5_m_per_s": 8.5, "resistivity_times_mean_free_path_1e-16_ohm_m2": 12.5, "lowest_plasma_frequency_eV": 6.04, "highest_plasma_frequency_eV": 6.18, "resistivity_times_mean_free_path_along_best_axis_1e-16_ohm_m2": 11.3, "resistivity_times_mean_free_path_along_worst_axis_1e-16_ohm_m2": 13.2}, "ground_state": {"method": "r²SCAN", "program": "dft", "energy_above_hull_meV_per_atom": 66, "magnetic_order": "none"}, "notes_on_the_results": {"notes": ["The plasma frequency is 6.04 eV in the ab plane and 6.18 along c, with a root mean square of 6.09. On their own k-mesh, these sums have 0.28 states per eV and atom at the Fermi level.", "The resistivity times λ is 13.2 × 10⁻¹⁶ Ω m² in the ab plane and 11.3 along c, with a harmonic mean of 12.5."]}, "run_times": {"this_property": ["r²SCAN single point with band energies (13 atoms, 256 k-points, bands at 51 k-points): 31 s on 4 vCPUs (Intel Xeon).", "r²SCAN single point with band energies, 6 runs (13 atoms, 256 k-points): from 14 s (bands at 285 k-points) to 37 s (bands at 320 k-points) on 16 vCPUs (Intel Xeon), summing to 2.6 min.", "BoltzTraP2, band interpolation and Boltzmann transport, 4 runs (13 atoms, 9 bands): from 10 s (51 irreducible k-points) to 14 s (714 irreducible k-points) on 4 vCPUs (AMD EPYC), summing to 47 s.", "Together these used 48 vCPU-minutes."]}}